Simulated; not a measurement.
{"formula": "Sr3CaSi8", "space_group": "R32", "property": "plasma frequency and Fermi velocity", "method": {"name": "r²SCAN", "program": "The DFT code and BoltzTraP2 26.3.1", "known_error": "In our tests on 28 metals, its plasma frequencies missed the measured ones by 13% in the median and were mostly too high, most of all in the magnets Fe and FeSn, at 1.7 and 2.6 times the measured."}, "notes": ["BoltzTraP2 interpolated the bands from 1551 irreducible k-points. The sums over the Fermi surface are at 300 K, without spin–orbit coupling. The plasma frequency is Drude's, unscreened. All electrons are taken to have one mean free path λ, which isn't calculated. Correlations that make electrons heavier are left out."], "caution": "Some of these results are doubtful; see the notes after them.", "values": {"plasma_frequency_eV": 0.86, "rms_fermi_velocity_1e5_m_per_s": 2.14, "resistivity_times_mean_free_path_1e-16_ohm_m2": 163, "lowest_plasma_frequency_eV": 0.83, "highest_plasma_frequency_eV": 0.92, "resistivity_times_mean_free_path_along_best_axis_1e-16_ohm_m2": 138, "resistivity_times_mean_free_path_along_worst_axis_1e-16_ohm_m2": 179}, "structure": {"cell": {"a": 9.167, "c": 11.303}, "sites": [["Sr", "9d", 0.2503, 0, 0], ["Ca", "3b", 0, 0, 0.5], ["Si", "6c", 0, 0, 0.2069], ["Si", "18f", 0.0486, 0.6009, 0.9008]], "relaxed_in": "r²SCAN", "starting_structure": "a calculated one from the Materials Project"}, "ground_state": {"method": "r²SCAN", "program": "dft", "energy_above_hull_meV_per_atom": 15, "magnetic_order": "none"}, "notes_on_the_results": {"notes": ["The plasma frequency is 0.83 eV in the ab plane and 0.92 along c, with a root mean square of 0.86. On their own k-mesh, these sums have 0.14 states per eV and atom at the Fermi level.", "The resistivity times λ is 179 × 10⁻¹⁶ Ω m² in the ab plane and 138 along c, with a harmonic mean of 163.", "In this method it has few carriers, whose number rests on a slight overlap of the bands, so these figures are only rough.", "The remaining notes are on the crystal's structure and ground state.", "The ground state's bands, in r²SCAN, touch or overlap only slightly, and that functional can close a real gap."]}, "run_times": {"this_property": ["r²SCAN single point with band energies (12 atoms, 196 k-points, bands at 38 k-points): 19 s on 4 vCPUs (AMD EPYC).", "r²SCAN single point with band energies, 8 runs (12 atoms, 196 k-points): from 12 s (bands at 88 k-points) to 56 s (bands at 1,551 k-points) on 16 vCPUs (AMD EPYC), summing to 3.2 min.", "BoltzTraP2, band interpolation and Boltzmann transport, 5 runs (12 atoms): from 2 s (2 bands, 38 irreducible k-points) to 13 s (3 bands, 1,551 irreducible k-points) on 4 vCPUs (AMD EPYC), summing to 22 s.", "Together these used 54 vCPU-minutes."]}}